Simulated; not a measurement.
{"formula": "BaEr2ZnO5", "space_group": "Pnma", "property": "relaxed structure and ground state", "method": {"name": "r²SCAN+rVV10", "program": "our DFT code", "in_general": "The crystal is relaxed with density functional theory in our DFT code, a plane-wave PAW code, using r²SCAN+rVV10, with spin. That is r²SCAN, a meta-GGA functional, with the nonlocal rVV10 term for dispersion forces. DFT starts from a learned potential's guess (PET-MAD or PET-OMat) where that lies near the starting structure, and from the starting structure too where the guess goes far. A few collinear magnetic orders are tried wherever a moment survives, and the relaxation keeps the starting symmetry unless such an order lowers it. All this is at 0 K, for perfectly ordered crystals, without zero-point energy, spin–orbit coupling or a Hubbard U.", "caveats": ["Holding 4f in the core leaves false steps in formation energy. Beyond La's own error against measurement, our sesquioxides in plain r²SCAN are bound too weakly by 0.4 eV for each Pr, 0.25 for Nd and 0.1 for Sm, and too strongly by up to 0.1 for Tb to Er and 0.2 for Tm.", "The steps are smaller in alloys. The energy above competing phases mostly cancels these steps. A frozen 4f shell overstates the lanthanides' contraction. In our r²SCAN tests against measured cells, insulators' volumes were typically 2% too large with Pr or Nd and 1 to 2% too small with Dy to Tm, against 0.5% too large with Y, La or Lu.", "Our PAW files hold the 4f electrons of Er in the core, as those of a trivalent ion, so its 4f moments and levels are left out unless a method treats that shell by name."]}, "notes": ["Er is calculated as trivalent, with its 4f electrons held in the core, so their moment and levels are left out. Its PAW file is pslibrary's, regenerated by Quantum ESPRESSO 7.5's atomic code with an added f projector that was set by agreement with VASP.", "Holding 4f in the core leaves false steps in formation energy. Beyond La's own error against measurement, our sesquioxides in plain r²SCAN are bound too weakly by 0.4 eV for each Pr, 0.25 for Nd and 0.1 for Sm, and too strongly by up to 0.1 for Tb to Er and 0.2 for Tm. Gd's and Lu's, with 4f in the valence, are 0.15 and 0.2 too weak on that scale. The steps are smaller in alloys. The energy above competing phases mostly cancels these steps. A frozen 4f shell overstates the lanthanides' contraction. In our r²SCAN tests against measured cells, insulators' volumes were typically 2% too large with Pr or Nd and 1 to 2% too small with Dy to Tm, against 0.5% too large with Y, La or Lu."], "structure": {"cell": {"a": 12.179, "b": 5.644, "c": 6.967}, "sites": [["Ba", "4c", 0.1003, 0.25, 0.0777], ["Er", "4c", 0.2077, 0.25, 0.6216], ["Er", "4c", 0.4255, 0.25, 0.9012], ["Zn", "4c", 0.3488, 0.25, 0.3091], ["O", "4c", 0.3984, 0.25, 0.5775], ["O", "8d", 0.0653, 0.5014, 0.6658], ["O", "8d", 0.2245, 0.0002, 0.3612]], "relaxed_in": "r²SCAN+rVV10", "starting_structure": "a measured one from the Crystallography Open Database", "before_relaxation": {"space_group": "Pnma", "cell": {"a": 12.298, "b": 5.694, "c": 7.045}, "sites": [["Ba", "4c", 0.1011, 0.25, 0.0761], ["Er", "4c", 0.2076, 0.25, 0.6205], ["Er", "4c", 0.4256, 0.25, 0.9001], ["Zn", "4c", 0.3507, 0.25, 0.3073], ["O", "4c", 0.4003, 0.25, 0.5776], ["O", "8d", 0.0688, 0.505, 0.6744], ["O", "8d", 0.225, 0.003, 0.3607]]}}, "values": {"volume_Å3_per_atom": 13.3, "density_g_per_cm3": 8.56, "band_gap_eV": 3.61, "least_direct_gap_eV": 3.61, "magnetic_order_without_4f_moments": "none"}, "measured": ["Measured at an unlisted temperature: a = 12.298 Å, b = 5.694 Å and c = 7.045 Å (Kaduk et al., Journal of Research of the National Institute of Standards and Technology, 1999; COD 1521352). The relaxed volume is 2.9% smaller. In the measured cell, the relaxed fractional coordinates put every atom within 0.08 Å of its measured place."], "notes_on_the_results": {"notes": ["Relaxed BaEr₂ZnO₅: space group Pnma, 36 atoms in the primitive cell, 13.30 Å³ per atom, 8.56 g/cm³", "Neighbours: Ba has 11 O at 2.69 to 3.23 Å and 1 Zn at 3.16 Å. Er1 and Er2 have 7 O at 2.26 to 2.34 Å and 1 Zn at 2.77 to 2.99 Å. Zn has 5 O (1 at 1.96, 2 at 2.01 and 2 at 2.10 Å) and 2 Er at 2.77 and 2.99 Å [ZnO₅ square pyramid]. O1 has 1 Zn at 1.96 Å, 2 Er at 2.28 and 2.34 Å and 3 Ba (1 at 2.69 and 2 at 2.82 Å). O2 and O3 have 1 Zn at 2.01 to 2.10 Å, 3 Er at 2.26 to 2.34 Å and 2 Ba at 2.86 to 3.23 Å. The shortest Er–Er distance is 3.29 Å, Ba–Er 3.44 Å and Ba–Ba 3.89 Å.", "Formation energy: −3.296 eV per atom, from bcc Ba (space group Im-3m), hcp Er (space group P6_3/mmc), hcp Zn (space group P6_3/mmc) and O₂ molecules.", "Magnetism: no moments survive from a start with parallel spins. Er's 4f moment is left out, since its 4f electrons are held in the core.", "Band gap (r²SCAN+rVV10): 3.61 eV, direct, at Γ."]}, "run_times": {"this_calculation": ["The learned potential PET-OMat, first guess at the structure, which DFT may not use (36 atoms): 7 s on 4 vCPUs (Intel Xeon).", "Our DFT code, r²SCAN+rVV10 single point, 2 runs (36 atoms): 32 s (24 k-points, spin-polarised) and 51 s (80 k-points) on 16 vCPUs.", "Our DFT code, r²SCAN+rVV10 relaxation (36 atoms, 24 k-points, 6 steps): 12 s on 16 vCPUs (AMD EPYC).", "Our DFT code, r²SCAN+rVV10 single point with band energies, 2 runs (36 atoms, 24 k-points): 10 s (bands at 4 k-points) and 59 s (bands at 60 k-points) on 16 vCPUs (Intel Xeon).", "Together these used 44 vCPU-minutes."]}}